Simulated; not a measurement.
{"formula": "BeZnGe2As4", "space_group": "I-4", "property": "self-trapping of a carrier as a small polaron", "of": {"carrier": "electron"}, "method": {"name": "r²SCAN supercell at one k-point, searched from several distortions in PBEsol, with the carrier's self-interaction avoided by taking its energy from an orbital of the distorted, neutral cell and its forces from a run with a twentieth of it", "program": "VASP 6.6.1, with our DFT code for the permittivities", "known_error": "In 34 cases in oxides and halides, of which only three were free holes, it agreed with measurement on whether a carrier traps itself."}, "notes": ["A starting distortion around a single atom was calculated for Ge, and for no other element.", "Only a few of the crystal's bonds and sites were distorted, so a trap elsewhere isn't ruled out."], "structure": {"cell": {"a": 5.53, "c": 11.049}, "sites": [["Be", "2a", 0, 0, 0], ["Zn", "2c", 0, 0.5, 0.25], ["Ge", "2b", 0, 0, 0.5], ["Ge", "2d", 0, 0.5, 0.75], ["As", "8g", 0.2363, 0.2369, 0.12]], "relaxed_in": "r²SCAN", "starting_structure": "a calculated one from the Open Quantum Materials Database"}, "values": {"trapping_energy_eV": 0.0}, "ground_state": {"method": "r²SCAN", "program": "our DFT code", "energy_above_hull_meV_per_atom": 9, "magnetic_order": "none"}, "notes_on_the_results": {"notes": ["The supercell has 48 atoms, and its images lie 10.3 Å apart. In that cell, at one mean-value k-point, away from Γ, VASP relaxed three starting distortions with PBEsol, in which none bound the electron, and then the likeliest of them with r²SCAN. In r²SCAN, at that k-point, the undistorted cell's lowest empty orbital is 58% on As, 32% on Ge and 8% on Be, counting only what lies within spheres about the atoms, which would miss much of it if it is s-like.", "No self-trapped electron was found. From the likeliest starting structure it spread too far to count as localised in both functionals, even when the forces that it exerts on the atoms were artificially increased. So the trapping energy is given as 0. A large polaron, wider than the cell, isn't ruled out.", "The remaining notes are on the crystal's structure and ground state.", "At its size, the gap in r²SCAN is typically 20 to 40% too narrow, by our tests, and can be under half the real one."]}, "run_times": {"this_property": ["Our DFT code, r²SCAN single point (8 atoms, 4×4×4 k-mesh): 8 s on 4 vCPUs (AMD EPYC).", "Our DFT code, r²SCAN DFPT Γ-point phonons, permittivity and Born charges with their ground state (8 atoms, 128 k-points, 432-point k-mesh for the density and further k-points of its own for the field's response): 2.1 min on 16 vCPUs (AMD EPYC)."]}}